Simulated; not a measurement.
{"material": "amorphous Si₀.₆Be₀.₄O₀.₉₇N₀.₄₂ on 4H-SiC", "family": "amorphous insulators on GaN and silicon carbide", "design": {"channel": "4H-SiC", "host": "Si", "guest": "Be", "share": 0.4, "nitrogen": 0.3}, "what": "one periodic stack of amorphous Si₀.₆Be₀.₄O₀.₉₇N₀.₄₂ and 4H-SiC(0001), with two interfaces", "formula": "Be20C120H24N24O56Si150", "method": "Quenched from the melt with the learned potential PET-MAD, and partly relaxed in r²SCAN with the channel's inner planes held. The barriers use this stack's line-up, HSE06 edges for the channel, and dielectric-dependent PBE0 edges for the vibrating glass. The channel is two mirrored halves, whose backs are capped with hydrogen and face each other across a gap.", "check_against_measurements": {"summary": "Barriers for holes were compared with 18 photoemission values from three groups, mostly of simple oxides on GaN. A change of insulator within one group's values was 0.63 eV off, against 1.03 eV for predicting no change, but among the metal oxides alone it was hardly better than predicting no change. Barriers for electrons failed the same check (1.6 eV off, no better than no change), and oxynitrides, the interface's own dipole and the other properties are unchecked.", "properties": {"barrier for holes": {"bar": "missed, with an error in a change of 0.63 eV, where 0.5 was allowed and predicting no change gives 1.03", "least_change_taken_as_resolved": "0.65 eV"}}, "failed": {"barrier for electrons": "an error in a change of 1.63 eV, against a bar of 0.50 and 1.60 for predicting no change"}}, "known_limit": "Against 12 measured cases on GaN and SiC, ten of this method's conduction edges were within about 0.8 eV, as often high as low. MgO's was about 3 eV too low, and that of an oxide of Al and Ti 1.5 eV too high. So a change in the barrier for electrons between insulators was no better than predicting none.", "caveats": ["By our own rule, a cell is partly crystallised if its cations' strongest Bragg peak is over half a perfect crystal's. Glassy ones have 0.15 to 0.4 of it, and some lie between.", "The hybrid's gaps of these glasses can miss those of real films by about 2 eV either way. Silica's is 9.9 eV against a measured 8.9 (Afanas'ev and Stesmans, 2000), and MgO's barriers on GaN are 2.3 eV for holes and 0.1 for electrons, against a measured 1.2 and 2.8 (Supardan and colleagues, 2019)."], "against_photoemission": "This very pair wasn't compared. In the check's SiO₂ on 4H-SiC, the insulator's conduction edge over the channel's valence edge is 0.13 eV above one group's measured value, and the barrier for holes is 0.88 eV above one group's measured value. Nitrogen moves the valence edge, and this design may miss by another amount.", "quench_ps": 13.8, "partly_crystallised": false, "strongest_bragg_peak_of_the_cations": 0.192, "barriers_ev": {"electrons": 1.819, "holes": 2.002}, "r2scan_gap_at_one_k_point_ev": 1.933, "largest_force_left_ev_angstrom": 0.12, "structure_from_learned_potential": {"lattice_angstrom": [[9.228, 5.328, 0.0], [-9.228, 5.328, 0.0], [0.0, 0.0, 45.672]], "sites_fractional": [["Si", 0.0017, 0.4986, 0.5983], ["Si", 0.1656, 0.8313, 0.5986], ["Si", 0.0055, 0.0041, 0.6011], ["Si", 0.1645, 0.3337, 0.5958], ["Si", 0.3305, 0.6617, 0.6], ["Si", 0.331, 0.1693, 0.5969], ["Si", 0.5009, 0.496, 0.5991], ["Si", 0.67, 0.8306, 0.6034], ["Si", 0.4894, 0.0027, 0.6047], ["Si", 0.6622, 0.3277, 0.5986], ["Si", 0.8342, 0.6695, 0.6008], ["Si", 0.8276, 0.1659, 0.6003], ["C", 0.1674, 0.6659, 0.5852], ["C", 0.3297, 0.9997, 0.5857], ["C", 0.1635, 0.1668, 0.5847], ["C", 0.335, 0.4996, 0.5852], ["C", 0.5, 0.8347, 0.591], ["C", 0.5004, 0.3326, 0.5844], ["C", 0.6666, 0.6665, 0.5867], ["C", 0.8344, 0.9989, 0.5886], ["C", 0.6593, 0.1601, 0.5861], ["C", 0.833, 0.5003, 0.5877], ["C", 0.9999, 0.8352, 0.5868], ["C", 0.9964, 0.3309, 0.5847], ["Si", 0.1671, 0.6666, 0.5443], ["Si", 0.3336, 1.0, 0.5448], ["Si", 0.1654, 0.1659, 0.5438], ["Si", 0.3341, 0.5005, 0.5442], ["Si", 0.5006, 0.8345, 0.5466], ["Si", 0.5004, 0.3333, 0.544], ["Si", 0.6667, 0.667, 0.5452], ["Si", 0.8333, 0.9994, 0.5459], ["Si", 0.6642, 0.1644, 0.5452], ["Si", 0.8331, 0.5002, 0.5452], ["Si", 0.9998, 0.8341, 0.545], ["Si", 0.9988, 0.3327, 0.544], ["C", 0.1667, 0.5, 0.5312], ["C", 0.3333, 0.8333, 0.5312], ["C", 0.1667, 1.0, 0.5312], ["C", 0.3333, 0.3333, 0.5312], ["C", 0.5, 0.6667, 0.5312], ["C", 0.5, 0.1667, 0.5312], ["C", 0.6667, 0.5, 0.5312], ["C", 0.8333, 0.8333, 0.5312], ["C", 0.6667, 1.0, 0.5312], ["C", 0.8333, 0.3333, 0.5312], ["C", 0.0, 0.6667, 0.5312], ["C", 0.0, 0.1667, 0.5312], ["Si", 0.1667, 0.5, 0.4898], ["Si", 0.3333, 0.8333, 0.4898], ["Si", 0.1667, 1.0, 0.4898], ["Si", 0.3333, 0.3333, 0.4898], ["Si", 0.5, 0.6667, 0.4898], ["Si", 0.5, 0.1667, 0.4898], ["Si", 0.6667, 0.5, 0.4898], ["Si", 0.8333, 0.8333, 0.4898], ["Si", 0.6667, 1.0, 0.4898], ["Si", 0.8333, 0.3333, 0.4898], ["Si", 0.0, 0.6667, 0.4898], ["Si", 0.0, 0.1667, 0.4898], ["C", 0.1667, 0.6667, 0.476], ["C", 0.3333, 0.0, 0.476], ["C", 0.1667, 0.1667, 0.476], ["C", 0.3333, 0.5, 0.476], ["C", 0.5, 0.8333, 0.476], ["C", 0.5, 0.3333, 0.476], ["C", 0.6667, 0.6667, 0.476], ["C", 0.8333, 0.0, 0.476], ["C", 0.6667, 0.1667, 0.476], ["C", 0.8333, 0.5, 0.476], ["C", 0.0, 0.8333, 0.476], ["C", 0.0, 0.3333, 0.476], ["Si", 0.1667, 0.6667, 0.4346], ["Si", 0.3333, 0.0, 0.4346], ["Si", 0.1667, 0.1667, 0.4346], ["Si", 0.3333, 0.5, 0.4346], ["Si", 0.5, 0.8333, 0.4346], ["Si", 0.5, 0.3333, 0.4346], ["Si", 0.6667, 0.6667, 0.4346], ["Si", 0.8333, 0.0, 0.4346], ["Si", 0.6667, 0.1667, 0.4346], ["Si", 0.8333, 0.5, 0.4346], ["Si", 0.0, 0.8333, 0.4346], ["Si", 0.0, 0.3333, 0.4346], ["C", 1.0, 0.5, 0.421], ["C", 0.1667, 0.8333, 0.421], ["C", 0.0, 0.0, 0.421], ["C", 0.1667, 0.3333, 0.421], ["C", 0.3333, 0.6667, 0.421], ["C", 0.3333, 0.1667, 0.421], ["C", 0.5, 0.5, 0.421], ["C", 0.6667, 0.8333, 0.421], ["C", 0.5, 1.0, 0.421], ["C", 0.6667, 0.3333, 0.421], ["C", 0.8333, 0.6667, 0.421], ["C", 0.8333, 0.1667, 0.421], ["Si", 1.0, 0.5, 0.3795], ["Si", 0.1667, 0.8333, 0.3795], ["Si", 0.0, 0.0, 0.3795], ["Si", 0.1667, 0.3333, 0.3795], ["Si", 0.3333, 0.6667, 0.3795], ["Si", 0.3333, 0.1667, 0.3795], ["Si", 0.5, 0.5, 0.3795], ["Si", 0.6667, 0.8333, 0.3795], ["Si", 0.5, 1.0, 0.3795], ["Si", 0.6667, 0.3333, 0.3795], ["Si", 0.8333, 0.6667, 0.3795], ["Si", 0.8333, 0.1667, 0.3795], ["C", 0.1667, 0.6667, 0.3657], ["C", 0.3333, 0.0, 0.3657], ["C", 0.1667, 0.1667, 0.3657], ["C", 0.3333, 0.5, 0.3657], ["C", 0.5, 0.8333, 0.3657], ["C", 0.5, 0.3333, 0.3657], ["C", 0.6667, 0.6667, 0.3657], ["C", 0.8333, 0.0, 0.3657], ["C", 0.6667, 0.1667, 0.3657], ["C", 0.8333, 0.5, 0.3657], ["C", 0.0, 0.8333, 0.3657], ["C", 0.0, 0.3333, 0.3657], ["H", 0.1667, 0.6667, 0.3423], ["H", 0.3333, 0.0, 0.3423], ["H", 0.1667, 0.1667, 0.3423], ["H", 0.3333, 0.5, 0.3423], ["H", 0.5, 0.8333, 0.3423], ["H", 0.5, 0.3333, 0.3423], ["H", 0.6667, 0.6667, 0.3423], ["H", 0.8333, 0.0, 0.3423], ["H", 0.6667, 0.1667, 0.3423], ["H", 0.8333, 0.5, 0.3423], ["H", 0.0, 0.8333, 0.3423], ["H", 0.0, 0.3333, 0.3423], ["Si", 0.002, 0.4994, 0.9997], ["Si", 0.1618, 0.8309, 0.0001], ["Si", 0.0096, 0.0049, 0.9995], ["Si", 0.1624, 0.3325, 0.0003], ["Si", 0.332, 0.6752, 0.0004], ["Si", 0.3371, 0.1801, 0.9995], ["Si", 0.5024, 0.5087, 0.0012], ["Si", 0.6632, 0.844, 0.0014], ["Si", 0.4972, 0.0111, 0.997], ["Si", 0.6634, 0.3408, 0.9969], ["Si", 0.8305, 0.6762, 0.9991], ["Si", 0.8341, 0.1709, 0.9999], ["C", 0.1659, 0.6686, 0.0148], ["C", 0.3299, 0.0064, 0.0121], ["C", 0.1688, 0.1715, 0.0145], ["C", 0.3314, 0.5047, 0.0121], ["C", 0.4967, 0.842, 0.014], ["C", 0.5015, 0.3416, 0.0142], ["C", 0.6655, 0.6751, 0.0146], ["C", 0.8379, 0.0047, 0.0129], ["C", 0.6667, 0.1738, 0.012], ["C", 0.8335, 0.5064, 0.0111], ["C", 0.9984, 0.8362, 0.0138], ["C", 0.9983, 0.3337, 0.0147], ["Si", 0.1667, 0.667, 0.0555], ["Si", 0.3331, 0.0014, 0.0542], ["Si", 0.1669, 0.167, 0.0554], ["Si", 0.3328, 0.5008, 0.0548], ["Si", 0.499, 0.8351, 0.0551], ["Si", 0.5005, 0.3344, 0.0551], ["Si", 0.6667, 0.6679, 0.0555], ["Si", 0.8347, 0.0009, 0.0548], ["Si", 0.6665, 0.1682, 0.0541], ["Si", 0.8331, 0.501, 0.0539], ["Si", 0.9995, 0.8336, 0.0551], ["Si", 0.9994, 0.3331, 0.0554], ["C", 0.1667, 0.5, 0.0688], ["C", 0.3333, 0.8333, 0.0688], ["C", 0.1667, 1.0, 0.0688], ["C", 0.3333, 0.3333, 0.0688], ["C", 0.5, 0.6667, 0.0688], ["C", 0.5, 0.1667, 0.0688], ["C", 0.6667, 0.5, 0.0688], ["C", 0.8333, 0.8333, 0.0688], ["C", 0.6667, 1.0, 0.0688], ["C", 0.8333, 0.3333, 0.0688], ["C", 0.0, 0.6667, 0.0688], ["C", 0.0, 0.1667, 0.0688], ["Si", 0.1667, 0.5, 0.1103], ["Si", 0.3333, 0.8333, 0.1103], ["Si", 0.1667, 1.0, 0.1103], ["Si", 0.3333, 0.3333, 0.1103], ["Si", 0.5, 0.6667, 0.1103], ["Si", 0.5, 0.1667, 0.1103], ["Si", 0.6667, 0.5, 0.1103], ["Si", 0.8333, 0.8333, 0.1103], ["Si", 0.6667, 1.0, 0.1103], ["Si", 0.8333, 0.3333, 0.1103], ["Si", 0.0, 0.6667, 0.1103], ["Si", 0.0, 0.1667, 0.1103], ["C", 0.1667, 0.6667, 0.1241], ["C", 0.3333, 0.0, 0.1241], ["C", 0.1667, 0.1667, 0.1241], ["C", 0.3333, 0.5, 0.1241], ["C", 0.5, 0.8333, 0.1241], ["C", 0.5, 0.3333, 0.1241], ["C", 0.6667, 0.6667, 0.1241], ["C", 0.8333, 0.0, 0.1241], ["C", 0.6667, 0.1667, 0.1241], ["C", 0.8333, 0.5, 0.1241], ["C", 0.0, 0.8333, 0.1241], ["C", 0.0, 0.3333, 0.1241], ["Si", 0.1667, 0.6667, 0.1654], ["Si", 0.3333, 0.0, 0.1654], ["Si", 0.1667, 0.1667, 0.1654], ["Si", 0.3333, 0.5, 0.1654], ["Si", 0.5, 0.8333, 0.1654], ["Si", 0.5, 0.3333, 0.1654], ["Si", 0.6667, 0.6667, 0.1654], ["Si", 0.8333, 0.0, 0.1654], ["Si", 0.6667, 0.1667, 0.1654], ["Si", 0.8333, 0.5, 0.1654], ["Si", 0.0, 0.8333, 0.1654], ["Si", 0.0, 0.3333, 0.1654], ["C", 1.0, 0.5, 0.1791], ["C", 0.1667, 0.8333, 0.1791], ["C", 0.0, 0.0, 0.1791], ["C", 0.1667, 0.3333, 0.1791], ["C", 0.3333, 0.6667, 0.1791], ["C", 0.3333, 0.1667, 0.1791], ["C", 0.5, 0.5, 0.1791], ["C", 0.6667, 0.8333, 0.1791], ["C", 0.5, 1.0, 0.1791], ["C", 0.6667, 0.3333, 0.1791], ["C", 0.8333, 0.6667, 0.1791], ["C", 0.8333, 0.1667, 0.1791], ["Si", 1.0, 0.5, 0.2205], ["Si", 0.1667, 0.8333, 0.2205], ["Si", 0.0, 0.0, 0.2205], ["Si", 0.1667, 0.3333, 0.2205], ["Si", 0.3333, 0.6667, 0.2205], ["Si", 0.3333, 0.1667, 0.2205], ["Si", 0.5, 0.5, 0.2205], ["Si", 0.6667, 0.8333, 0.2205], ["Si", 0.5, 1.0, 0.2205], ["Si", 0.6667, 0.3333, 0.2205], ["Si", 0.8333, 0.6667, 0.2205], ["Si", 0.8333, 0.1667, 0.2205], ["C", 0.1667, 0.6667, 0.2343], ["C", 0.3333, 0.0, 0.2343], ["C", 0.1667, 0.1667, 0.2343], ["C", 0.3333, 0.5, 0.2343], ["C", 0.5, 0.8333, 0.2343], ["C", 0.5, 0.3333, 0.2343], ["C", 0.6667, 0.6667, 0.2343], ["C", 0.8333, 0.0, 0.2343], ["C", 0.6667, 0.1667, 0.2343], ["C", 0.8333, 0.5, 0.2343], ["C", 0.0, 0.8333, 0.2343], ["C", 0.0, 0.3333, 0.2343], ["H", 0.1667, 0.6667, 0.2578], ["H", 0.3333, 0.0, 0.2578], ["H", 0.1667, 0.1667, 0.2578], ["H", 0.3333, 0.5, 0.2578], ["H", 0.5, 0.8333, 0.2578], ["H", 0.5, 0.3333, 0.2578], ["H", 0.6667, 0.6667, 0.2578], ["H", 0.8333, 0.0, 0.2578], ["H", 0.6667, 0.1667, 0.2578], ["H", 0.8333, 0.5, 0.2578], ["H", 0.0, 0.8333, 0.2578], ["H", 0.0, 0.3333, 0.2578], ["O", 0.473, 0.7824, 0.713], ["O", 0.7595, 0.5296, 0.8306], ["O", 0.37, 0.4707, 0.6809], ["O", 0.3255, 0.6958, 0.9627], ["Be", 0.0787, 0.8898, 0.9475], ["O", 0.6459, 0.3045, 0.6341], ["O", 0.379, 0.1038, 0.9012], ["O", 0.6951, 0.0808, 0.8069], ["N", 0.8964, 0.8731, 0.6863], ["N", 0.0722, 0.5802, 0.8221], ["N", 0.4923, 0.0052, 0.9602], ["Si", 0.06, 0.435, 0.8025], ["Si", 0.9618, 0.0213, 0.8565], ["O", 0.5255, 0.5301, 0.9642], ["Be", 0.3196, 0.3784, 0.8016], ["N", 0.475, 0.2869, 0.679], ["Be", 0.231, 0.5813, 0.8957], ["Si", 0.219, 0.3691, 0.6994], ["N", 0.131, 0.0242, 0.8606], ["Be", 0.1819, 0.3364, 0.9089], ["O", 0.0555, 0.0119, 0.9633], ["Be", 0.4802, 0.2748, 0.8892], ["Si", 0.5809, 0.4741, 0.841], ["O", 0.3698, 0.7072, 0.8135], ["Be", 0.5898, 0.6073, 0.75], ["N", 0.3428, 0.1668, 0.7336], ["O", 0.8278, 0.8678, 0.8684], ["O", 0.0237, 0.491, 0.6337], ["N", 0.6298, 0.6994, 0.9152], ["O", 0.6457, 0.7723, 0.8185], ["O", 0.5464, 0.4539, 0.744], ["O", 0.9265, 0.0289, 0.8216], ["O", 0.0442, 0.0361, 0.6383], ["O", 0.1106, 0.8952, 0.9129], ["O", 0.8206, 0.1807, 0.635], ["N", 0.2614, 0.3916, 0.735], ["O", 0.4748, 0.1107, 0.7827], ["Be", 0.0084, 0.3256, 0.9504], ["Si", 0.1145, 0.8733, 0.8439], ["Si", 0.8588, 0.8473, 0.724], ["O", 0.9946, 0.797, 0.8139], ["Si", 0.0382, 0.845, 0.7753], ["O", 0.5065, 0.4859, 0.6342], ["O", 0.7152, 0.2104, 0.7554], ["Be", 0.9226, 0.161, 0.9025], ["N", 0.3207, 0.4969, 0.9013], ["O", 0.1842, 0.1796, 0.9145], ["N", 0.2202, 0.6384, 0.741], ["N", 0.1216, 0.4459, 0.6843], ["Si", 0.8854, 0.2595, 0.7537], ["Si", 0.4996, 0.5416, 0.8999], ["O", 0.3275, 0.2605, 0.7806], ["O", 0.6337, 0.3468, 0.9623], ["O", 0.1422, 0.6487, 0.9145], ["O", 0.3429, 0.2197, 0.9635], ["Si", 0.8672, 0.1266, 0.8069], ["Si", 0.0424, 0.5763, 0.7486], ["Be", 0.4386, 0.0183, 0.9289], ["Be", 0.7625, 0.0161, 0.9476], ["Be", 0.506, 0.359, 0.9489], ["Be", 0.082, 0.7404, 0.8973], ["Si", 0.2494, 0.7128, 0.8339], ["N", 0.4508, 0.0192, 0.6418], ["O", 0.8153, 0.3445, 0.6777], ["O", 0.0268, 0.3081, 0.9169], ["Be", 0.7597, 0.2667, 0.6501], ["N", 0.9805, 0.4256, 0.7695], ["N", 0.2931, 0.7011, 0.8688], ["O", 0.956, 0.289, 0.8206], ["Be", 0.2026, 0.2162, 0.6464], ["O", 0.7998, 0.0138, 0.9156], ["O", 0.0134, 0.6883, 0.7664], ["N", 0.0152, 0.7199, 0.8644], ["O", 0.1673, 0.3393, 0.6331], ["N", 0.0314, 0.487, 0.9634], ["Be", 0.6726, 0.7774, 0.8516], ["Si", 0.3232, 0.162, 0.6965], ["Si", 0.4914, 0.6567, 0.8053], ["O", 0.8087, 0.7034, 0.9632], ["O", 0.1636, 0.8198, 0.6342], ["Si", 0.3039, 0.7193, 0.7109], ["O", 0.957, 0.5298, 0.7175], ["Si", 0.0668, 0.0064, 0.6744], ["O", 0.2591, 0.8736, 0.8321], ["O", 0.9751, 0.1586, 0.872], ["N", 0.4678, 0.489, 0.816], ["O", 0.5995, 0.8531, 0.8717], ["Si", 0.5076, 0.4556, 0.6697], ["O", 0.2115, 0.4371, 0.7927], ["O", 0.6929, 0.8188, 0.6393], ["O", 0.5055, 0.394, 0.9126], ["O", 0.9094, 0.1421, 0.772], ["O", 0.3264, 0.192, 0.632], ["N", 0.2216, 0.9935, 0.6801], ["Si", 0.447, 0.8103, 0.8842], ["Si", 0.5542, 0.7955, 0.7449], ["Si", 0.9351, 0.6218, 0.8339], ["N", 0.1725, 0.1941, 0.6847], ["Si", 0.6082, 0.0826, 0.7775], ["O", 0.5601, 0.934, 0.76], ["Be", 0.73, 0.8655, 0.8977], ["O", 0.3038, 0.6253, 0.6357], ["N", 0.9865, 0.9068, 0.7477], ["Si", 0.3782, 0.3374, 0.746], ["Si", 0.6573, 0.6965, 0.9508], ["O", 0.2669, 0.776, 0.6822], ["N", 0.6473, 0.8459, 0.9633], ["Si", 0.289, 0.9069, 0.6588], ["O", 0.6562, 0.6047, 0.6792], ["Be", 0.1821, 0.1817, 0.9514], ["Be", 0.2871, 0.5311, 0.7578], ["Si", 0.3358, 0.1129, 0.7695], ["Si", 0.1588, 0.4837, 0.6484], ["N", 0.69, 0.7674, 0.7346], ["Be", 0.483, 0.8529, 0.9512], ["O", 0.4468, 0.8823, 0.9145], ["O", 0.8504, 0.1684, 0.9638], ["Si", 0.9474, 0.3953, 0.6984], ["O", 0.1441, 0.3013, 0.9646], ["N", 0.1331, 0.794, 0.9633], ["O", 0.8454, 0.6931, 0.6365], ["O", 0.2032, 0.9683, 0.782], ["N", 0.4695, 0.6442, 0.7669], ["O", 0.5175, 0.3204, 0.8574], ["Be", 0.4874, 0.2001, 0.6494], ["O", 0.932, 0.2655, 0.72], ["Si", 0.7667, 0.7464, 0.6605], ["Si", 0.1502, 0.6526, 0.9508], ["Si", 0.2034, 0.0562, 0.8969], ["O", 0.5877, 0.5896, 0.8662]]}, "structure_after_r2scan": {"lattice_angstrom": [[9.228, 5.328, 0.0], [-9.228, 5.328, 0.0], [0.0, 0.0, 45.672]], "sites_fractional": [["Si", 0.0022, 0.4968, 0.5987], ["Si", 0.1668, 0.829, 0.5991], ["Si", 0.0057, 0.0016, 0.6012], ["Si", 0.1652, 0.3317, 0.596], ["Si", 0.3306, 0.6591, 0.6005], ["Si", 0.3321, 0.1676, 0.5971], ["Si", 0.5021, 0.4947, 0.5994], ["Si", 0.671, 0.829, 0.6037], ["Si", 0.4909, 0.0009, 0.6049], ["Si", 0.6633, 0.3265, 0.5989], ["Si", 0.8348, 0.6675, 0.6009], ["Si", 0.8285, 0.1643, 0.6005], ["C", 0.1678, 0.6641, 0.5855], ["C", 0.3303, 0.9979, 0.586], ["C", 0.1642, 0.165, 0.5849], ["C", 0.3358, 0.4978, 0.5855], ["C", 0.5006, 0.8325, 0.5914], ["C", 0.5012, 0.3313, 0.5846], ["C", 0.6673, 0.6651, 0.5868], ["C", 0.8349, 0.9975, 0.5888], ["C", 0.6608, 0.1594, 0.5862], ["C", 0.8337, 0.4987, 0.5879], ["C", 0.001, 0.8332, 0.5871], ["C", 0.9973, 0.3294, 0.5849], ["Si", 0.1672, 0.6663, 0.5446], ["Si", 0.3336, 0.9996, 0.5449], ["Si", 0.1655, 0.1657, 0.544], ["Si", 0.3343, 0.5002, 0.5444], ["Si", 0.5006, 0.8339, 0.5467], ["Si", 0.5006, 0.3331, 0.5441], ["Si", 0.6668, 0.6667, 0.5453], ["Si", 0.8335, 0.9992, 0.546], ["Si", 0.6643, 0.1641, 0.5453], ["Si", 0.8333, 0.4999, 0.5453], ["Si", 0.0001, 0.8338, 0.5452], ["Si", 0.9989, 0.3324, 0.5442], ["C", 0.1667, 0.5, 0.5312], ["C", 0.3333, 0.8333, 0.5312], ["C", 0.1667, 1.0, 0.5312], ["C", 0.3333, 0.3333, 0.5312], ["C", 0.5, 0.6667, 0.5312], ["C", 0.5, 0.1667, 0.5312], ["C", 0.6667, 0.5, 0.5312], ["C", 0.8333, 0.8333, 0.5312], ["C", 0.6667, 1.0, 0.5312], ["C", 0.8333, 0.3333, 0.5312], ["C", 0.0, 0.6667, 0.5312], ["C", 0.0, 0.1667, 0.5312], ["Si", 0.1667, 0.5, 0.4898], ["Si", 0.3333, 0.8333, 0.4898], ["Si", 0.1667, 1.0, 0.4898], ["Si", 0.3333, 0.3333, 0.4898], ["Si", 0.5, 0.6667, 0.4898], ["Si", 0.5, 0.1667, 0.4898], ["Si", 0.6667, 0.5, 0.4898], ["Si", 0.8333, 0.8333, 0.4898], ["Si", 0.6667, 1.0, 0.4898], ["Si", 0.8333, 0.3333, 0.4898], ["Si", 0.0, 0.6667, 0.4898], ["Si", 0.0, 0.1667, 0.4898], ["C", 0.1667, 0.6667, 0.476], ["C", 0.3333, 0.0, 0.476], ["C", 0.1667, 0.1667, 0.476], ["C", 0.3333, 0.5, 0.476], ["C", 0.5, 0.8333, 0.476], ["C", 0.5, 0.3333, 0.476], ["C", 0.6667, 0.6667, 0.476], ["C", 0.8333, 0.0, 0.476], ["C", 0.6667, 0.1667, 0.476], ["C", 0.8333, 0.5, 0.476], ["C", 0.0, 0.8333, 0.476], ["C", 0.0, 0.3333, 0.476], ["Si", 0.1667, 0.6667, 0.4346], ["Si", 0.3333, 0.0, 0.4346], ["Si", 0.1667, 0.1667, 0.4346], ["Si", 0.3333, 0.5, 0.4346], ["Si", 0.5, 0.8333, 0.4346], ["Si", 0.5, 0.3333, 0.4346], ["Si", 0.6667, 0.6667, 0.4346], ["Si", 0.8333, 0.0, 0.4346], ["Si", 0.6667, 0.1667, 0.4346], ["Si", 0.8333, 0.5, 0.4346], ["Si", 0.0, 0.8333, 0.4346], ["Si", 0.0, 0.3333, 0.4346], ["C", 1.0, 0.5, 0.421], ["C", 0.1667, 0.8333, 0.421], ["C", 0.0, 0.0, 0.421], ["C", 0.1667, 0.3333, 0.421], ["C", 0.3333, 0.6667, 0.421], ["C", 0.3333, 0.1667, 0.421], ["C", 0.5, 0.5, 0.421], ["C", 0.6667, 0.8333, 0.421], ["C", 0.5, 1.0, 0.421], ["C", 0.6667, 0.3333, 0.421], ["C", 0.8333, 0.6667, 0.421], ["C", 0.8333, 0.1667, 0.421], ["Si", 1.0, 0.5, 0.3795], ["Si", 0.1667, 0.8333, 0.3795], ["Si", 0.0, 0.0, 0.3795], ["Si", 0.1667, 0.3333, 0.3795], ["Si", 0.3333, 0.6667, 0.3795], ["Si", 0.3333, 0.1667, 0.3795], ["Si", 0.5, 0.5, 0.3795], ["Si", 0.6667, 0.8333, 0.3795], ["Si", 0.5, 1.0, 0.3795], ["Si", 0.6667, 0.3333, 0.3795], ["Si", 0.8333, 0.6667, 0.3795], ["Si", 0.8333, 0.1667, 0.3795], ["C", 0.1667, 0.6667, 0.3657], ["C", 0.3333, 0.0, 0.3657], ["C", 0.1667, 0.1667, 0.3657], ["C", 0.3333, 0.5, 0.3657], ["C", 0.5, 0.8333, 0.3657], ["C", 0.5, 0.3333, 0.3657], ["C", 0.6667, 0.6667, 0.3657], ["C", 0.8333, 0.0, 0.3657], ["C", 0.6667, 0.1667, 0.3657], ["C", 0.8333, 0.5, 0.3657], ["C", 0.0, 0.8333, 0.3657], ["C", 0.0, 0.3333, 0.3657], ["H", 0.1667, 0.6667, 0.3423], ["H", 0.3333, 0.0, 0.3423], ["H", 0.1667, 0.1667, 0.3423], ["H", 0.3333, 0.5, 0.3423], ["H", 0.5, 0.8333, 0.3423], ["H", 0.5, 0.3333, 0.3423], ["H", 0.6667, 0.6667, 0.3423], ["H", 0.8333, 0.0, 0.3423], ["H", 0.6667, 0.1667, 0.3423], ["H", 0.8333, 0.5, 0.3423], ["H", 0.0, 0.8333, 0.3423], ["H", 0.0, 0.3333, 0.3423], ["Si", 0.0023, 0.4956, 0.9997], ["Si", 0.1623, 0.8271, 0.0003], ["Si", 0.0103, 0.0015, 0.9998], ["Si", 0.1633, 0.3293, 0.0004], ["Si", 0.3325, 0.6714, 0.0008], ["Si", 0.3376, 0.1765, 0.9999], ["Si", 0.5029, 0.5054, 0.0014], ["Si", 0.6636, 0.8401, 0.0016], ["Si", 0.4977, 0.0072, 0.9971], ["Si", 0.664, 0.3373, 0.9975], ["Si", 0.8314, 0.6729, 0.9996], ["Si", 0.8345, 0.1675, 0.9999], ["C", 0.1664, 0.6651, 0.0151], ["C", 0.3304, 0.0032, 0.0122], ["C", 0.1693, 0.1686, 0.0146], ["C", 0.332, 0.5015, 0.0122], ["C", 0.4973, 0.8388, 0.0141], ["C", 0.502, 0.3388, 0.0144], ["C", 0.666, 0.6719, 0.0148], ["C", 0.8383, 0.0016, 0.0129], ["C", 0.6674, 0.1707, 0.0121], ["C", 0.8343, 0.5036, 0.0113], ["C", 0.9992, 0.8333, 0.0141], ["C", 0.9986, 0.3304, 0.0147], ["Si", 0.1667, 0.6664, 0.0555], ["Si", 0.3329, 0.0007, 0.0542], ["Si", 0.1669, 0.1665, 0.0554], ["Si", 0.3327, 0.5001, 0.0548], ["Si", 0.499, 0.8345, 0.0551], ["Si", 0.5004, 0.334, 0.0552], ["Si", 0.6667, 0.6675, 0.0556], ["Si", 0.8349, 0.0003, 0.0548], ["Si", 0.6666, 0.1676, 0.0541], ["Si", 0.8333, 0.5005, 0.054], ["Si", 0.9996, 0.8332, 0.0552], ["Si", 0.9993, 0.3324, 0.0553], ["C", 0.1667, 0.5, 0.0688], ["C", 0.3333, 0.8333, 0.0688], ["C", 0.1667, 1.0, 0.0688], ["C", 0.3333, 0.3333, 0.0688], ["C", 0.5, 0.6667, 0.0688], ["C", 0.5, 0.1667, 0.0688], ["C", 0.6667, 0.5, 0.0688], ["C", 0.8333, 0.8333, 0.0688], ["C", 0.6667, 1.0, 0.0688], ["C", 0.8333, 0.3333, 0.0688], ["C", 0.0, 0.6667, 0.0688], ["C", 0.0, 0.1667, 0.0688], ["Si", 0.1667, 0.5, 0.1103], ["Si", 0.3333, 0.8333, 0.1103], ["Si", 0.1667, 1.0, 0.1103], ["Si", 0.3333, 0.3333, 0.1103], ["Si", 0.5, 0.6667, 0.1103], ["Si", 0.5, 0.1667, 0.1103], ["Si", 0.6667, 0.5, 0.1103], ["Si", 0.8333, 0.8333, 0.1103], ["Si", 0.6667, 1.0, 0.1103], ["Si", 0.8333, 0.3333, 0.1103], ["Si", 0.0, 0.6667, 0.1103], ["Si", 0.0, 0.1667, 0.1103], ["C", 0.1667, 0.6667, 0.1241], ["C", 0.3333, 0.0, 0.1241], ["C", 0.1667, 0.1667, 0.1241], ["C", 0.3333, 0.5, 0.1241], ["C", 0.5, 0.8333, 0.1241], ["C", 0.5, 0.3333, 0.1241], ["C", 0.6667, 0.6667, 0.1241], ["C", 0.8333, 0.0, 0.1241], ["C", 0.6667, 0.1667, 0.1241], ["C", 0.8333, 0.5, 0.1241], ["C", 0.0, 0.8333, 0.1241], ["C", 0.0, 0.3333, 0.1241], ["Si", 0.1667, 0.6667, 0.1654], ["Si", 0.3333, 0.0, 0.1654], ["Si", 0.1667, 0.1667, 0.1654], ["Si", 0.3333, 0.5, 0.1654], ["Si", 0.5, 0.8333, 0.1654], ["Si", 0.5, 0.3333, 0.1654], ["Si", 0.6667, 0.6667, 0.1654], ["Si", 0.8333, 0.0, 0.1654], ["Si", 0.6667, 0.1667, 0.1654], ["Si", 0.8333, 0.5, 0.1654], ["Si", 0.0, 0.8333, 0.1654], ["Si", 0.0, 0.3333, 0.1654], ["C", 1.0, 0.5, 0.1791], ["C", 0.1667, 0.8333, 0.1791], ["C", 0.0, 0.0, 0.1791], ["C", 0.1667, 0.3333, 0.1791], ["C", 0.3333, 0.6667, 0.1791], ["C", 0.3333, 0.1667, 0.1791], ["C", 0.5, 0.5, 0.1791], ["C", 0.6667, 0.8333, 0.1791], ["C", 0.5, 1.0, 0.1791], ["C", 0.6667, 0.3333, 0.1791], ["C", 0.8333, 0.6667, 0.1791], ["C", 0.8333, 0.1667, 0.1791], ["Si", 1.0, 0.5, 0.2205], ["Si", 0.1667, 0.8333, 0.2205], ["Si", 0.0, 0.0, 0.2205], ["Si", 0.1667, 0.3333, 0.2205], ["Si", 0.3333, 0.6667, 0.2205], ["Si", 0.3333, 0.1667, 0.2205], ["Si", 0.5, 0.5, 0.2205], ["Si", 0.6667, 0.8333, 0.2205], ["Si", 0.5, 1.0, 0.2205], ["Si", 0.6667, 0.3333, 0.2205], ["Si", 0.8333, 0.6667, 0.2205], ["Si", 0.8333, 0.1667, 0.2205], ["C", 0.1667, 0.6667, 0.2343], ["C", 0.3333, 0.0, 0.2343], ["C", 0.1667, 0.1667, 0.2343], ["C", 0.3333, 0.5, 0.2343], ["C", 0.5, 0.8333, 0.2343], ["C", 0.5, 0.3333, 0.2343], ["C", 0.6667, 0.6667, 0.2343], ["C", 0.8333, 0.0, 0.2343], ["C", 0.6667, 0.1667, 0.2343], ["C", 0.8333, 0.5, 0.2343], ["C", 0.0, 0.8333, 0.2343], ["C", 0.0, 0.3333, 0.2343], ["H", 0.1667, 0.6667, 0.2578], ["H", 0.3333, 0.0, 0.2578], ["H", 0.1667, 0.1667, 0.2578], ["H", 0.3333, 0.5, 0.2578], ["H", 0.5, 0.8333, 0.2578], ["H", 0.5, 0.3333, 0.2578], ["H", 0.6667, 0.6667, 0.2578], ["H", 0.8333, 0.0, 0.2578], ["H", 0.6667, 0.1667, 0.2578], ["H", 0.8333, 0.5, 0.2578], ["H", 0.0, 0.8333, 0.2578], ["H", 0.0, 0.3333, 0.2578], ["O", 0.4824, 0.7688, 0.7131], ["O", 0.7692, 0.5189, 0.8318], ["O", 0.3703, 0.466, 0.681], ["O", 0.3273, 0.6915, 0.9631], ["Be", 0.0784, 0.8828, 0.9477], ["O", 0.6475, 0.3029, 0.6345], ["O", 0.3847, 0.0961, 0.9018], ["O", 0.7013, 0.0669, 0.8069], ["N", 0.8995, 0.8662, 0.6864], ["N", 0.0809, 0.5672, 0.8232], ["N", 0.4924, 0.9981, 0.9605], ["Si", 0.0692, 0.4229, 0.8033], ["Si", 0.9691, 0.0098, 0.8567], ["O", 0.5279, 0.5263, 0.9646], ["Be", 0.3279, 0.3665, 0.8025], ["N", 0.4764, 0.2842, 0.6792], ["Be", 0.238, 0.5746, 0.8962], ["Si", 0.2208, 0.3617, 0.6997], ["N", 0.1397, 0.0151, 0.8607], ["Be", 0.187, 0.3283, 0.909], ["O", 0.0582, 0.0066, 0.9636], ["Be", 0.4868, 0.2669, 0.89], ["Si", 0.5897, 0.4641, 0.8415], ["O", 0.3794, 0.6966, 0.814], ["Be", 0.5973, 0.5965, 0.751], ["N", 0.3482, 0.1573, 0.7335], ["O", 0.8363, 0.8566, 0.8689], ["O", 0.0231, 0.4863, 0.6343], ["N", 0.6348, 0.6917, 0.9154], ["O", 0.6547, 0.7608, 0.8187], ["O", 0.5527, 0.4435, 0.7444], ["O", 0.9334, 0.017, 0.8218], ["O", 0.0465, 0.0323, 0.6385], ["O", 0.115, 0.8884, 0.9132], ["O", 0.82, 0.1765, 0.6352], ["N", 0.2664, 0.3812, 0.7352], ["O", 0.4821, 0.0999, 0.7824], ["Be", 0.012, 0.321, 0.9501], ["Si", 0.1243, 0.8643, 0.8439], ["Si", 0.8661, 0.8365, 0.7243], ["O", 0.0038, 0.7872, 0.814], ["Si", 0.0485, 0.8332, 0.7759], ["O", 0.5101, 0.485, 0.6345], ["O", 0.7258, 0.2022, 0.7564], ["Be", 0.9299, 0.1517, 0.9027], ["N", 0.3261, 0.4884, 0.9019], ["O", 0.1887, 0.1715, 0.9146], ["N", 0.2303, 0.6297, 0.7408], ["N", 0.1218, 0.4373, 0.6846], ["Si", 0.8953, 0.2491, 0.7541], ["Si", 0.505, 0.5332, 0.9001], ["O", 0.3365, 0.2516, 0.7806], ["O", 0.6351, 0.3414, 0.9629], ["O", 0.149, 0.6439, 0.9148], ["O", 0.3445, 0.216, 0.9639], ["Si", 0.874, 0.1137, 0.8069], ["Si", 0.0528, 0.5654, 0.749], ["Be", 0.4444, 0.0105, 0.9287], ["Be", 0.7672, 0.0097, 0.9477], ["Be", 0.5071, 0.3507, 0.9493], ["Be", 0.0884, 0.7337, 0.8976], ["Si", 0.2586, 0.7021, 0.8342], ["N", 0.4543, 0.018, 0.6422], ["O", 0.8128, 0.3322, 0.6789], ["O", 0.0313, 0.3004, 0.9168], ["Be", 0.759, 0.2619, 0.6504], ["N", 0.9938, 0.4148, 0.7698], ["N", 0.3029, 0.694, 0.8693], ["O", 0.9614, 0.2758, 0.8207], ["Be", 0.204, 0.2118, 0.6464], ["O", 0.8077, 0.0051, 0.9159], ["O", 0.03, 0.6784, 0.7678], ["N", 0.0244, 0.7124, 0.8647], ["O", 0.1672, 0.3344, 0.6335], ["N", 0.035, 0.4819, 0.9636], ["Be", 0.6811, 0.7664, 0.8519], ["Si", 0.326, 0.1563, 0.6965], ["Si", 0.4998, 0.645, 0.8058], ["O", 0.811, 0.7007, 0.9639], ["O", 0.1676, 0.8151, 0.6348], ["Si", 0.3146, 0.7125, 0.7108], ["O", 0.9605, 0.5175, 0.7187], ["Si", 0.0693, 1.0, 0.6742], ["O", 0.2683, 0.8633, 0.8323], ["O", 0.9833, 0.1474, 0.8723], ["N", 0.4772, 0.478, 0.8165], ["O", 0.6101, 0.8466, 0.8715], ["Si", 0.5092, 0.4529, 0.6698], ["O", 0.2209, 0.4252, 0.794], ["O", 0.6949, 0.8171, 0.6398], ["O", 0.5107, 0.386, 0.9132], ["O", 0.918, 0.1301, 0.772], ["O", 0.3289, 0.1903, 0.6323], ["N", 0.2243, 0.9878, 0.6801], ["Si", 0.4579, 0.8046, 0.8841], ["Si", 0.5613, 0.7841, 0.7454], ["Si", 0.9449, 0.6105, 0.8347], ["N", 0.1741, 0.1872, 0.6851], ["Si", 0.6159, 0.0718, 0.7775], ["O", 0.5656, 0.9237, 0.7595], ["Be", 0.7374, 0.8571, 0.898], ["O", 0.3024, 0.6205, 0.6361], ["N", 0.9952, 0.889, 0.7474], ["Si", 0.3845, 0.3279, 0.7459], ["Si", 0.6595, 0.6913, 0.9511], ["O", 0.2793, 0.7762, 0.6829], ["N", 0.6483, 0.8404, 0.9634], ["Si", 0.2938, 0.9025, 0.6591], ["O", 0.6565, 0.6029, 0.6797], ["Be", 0.184, 0.1753, 0.9518], ["Be", 0.2953, 0.5217, 0.7579], ["Si", 0.3436, 0.104, 0.7694], ["Si", 0.1582, 0.478, 0.6487], ["N", 0.7001, 0.759, 0.7365], ["Be", 0.4869, 0.8475, 0.9515], ["O", 0.4585, 0.8775, 0.9143], ["O", 0.8512, 0.1629, 0.9638], ["Si", 0.9476, 0.3839, 0.6988], ["O", 0.1447, 0.2948, 0.9648], ["N", 0.1321, 0.7868, 0.9637], ["O", 0.8451, 0.6882, 0.6368], ["O", 0.2109, 0.9623, 0.7828], ["N", 0.4763, 0.633, 0.7674], ["O", 0.5261, 0.3109, 0.8582], ["Be", 0.4869, 0.198, 0.6491], ["O", 0.9362, 0.2536, 0.72], ["Si", 0.7677, 0.743, 0.6605], ["Si", 0.1528, 0.6478, 0.9511], ["Si", 0.2093, 0.0486, 0.8971], ["O", 0.5955, 0.5801, 0.8666]]}, "definitions": "The barrier for holes is the channel's valence edge less the insulator's, and that for electrons is the insulator's conduction edge less the channel's. By our own rule, the glass's valence edge passes over one filled level for every 20 anions, which in oxides usually puts it 0.2 to 0.7 eV under the highest, and with nitrogen can put it further. Its conduction edge passes over up to as many empty levels that are spread over fewer than ten atoms.", "run_times": ["r²SCAN and HSE06 on the channel's crystal (8 atoms): 8 s on 16 vCPUs (Intel Xeon).", "melt, quench and vibrations of the glass with PET-MAD, 6 runs (131 atoms): 2,551 to 3,394 s each on 4 vCPUs (AMD EPYC).", "r²SCAN relaxation of the glass in the DFT code, 6 runs (131 atoms): 163 to 648 s each on 16 vCPUs (AMD EPYC, Intel Xeon).", "levels of the glass in the DFT code, once with HSE06 and twice with dielectric-dependent PBE0, 6 runs (131 atoms): 160 to 333 s each on 16 vCPUs (AMD EPYC, Intel Xeon).", "melt and quench of the insulator on the channel with PET-MAD, 10 runs (298 atoms): 1,390 to 1,984 s each on 16 vCPUs (AMD EPYC).", "r²SCAN relaxation of the stack in the DFT code, 10 runs (394 atoms): 148 to 304 s each on 16 vCPUs (AMD EPYC, Intel Xeon)."]}